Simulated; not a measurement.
{"formula": "CdTe", "space_group": "I4/m", "property": "spin–orbit splittings at the band edges", "method": {"name": "r²SCAN with spin–orbit coupling", "program": "dft", "known_error": "In our tests on 11 semiconductors with no atom heavier than tellurium, r²SCAN's split-off energies were typically 5% under the measured ones (in Carrier and Wei, arXiv:cond-mat/0403409), while its gaps are usually too narrow, and its spin splittings have had only one test against measurement (Sakano et al., arXiv:1205.3005)."}, "notes": ["The bands, and so the gap, were made self-consistent with spin–orbit coupling, with no atom moved.", "The crystal has an inversion, which with time reversal keeps every level twofold, so no band's spins are split.", "The remaining notes are on the crystal's structure and ground state.", "The gap in r²SCAN+rVV10 is typically 20 to 30% too narrow, by our tests.", "With spin–orbit coupling a gap in r²SCAN+rVV10 is usually too narrow, so it needn't be nearer the real one than the gap without."], "caution": "Some of these results are doubtful; see the notes after them.", "structure": {"cell": {"a": 11.966, "c": 4.562}, "sites": [["Cd", "8h", 0.1246, 0.3067, 0], ["Te", "8h", 0.1043, 0.7297, 0]], "relaxed_in": "r²SCAN+rVV10", "starting_structure": "a calculated one from the Alexandria database"}, "values": {"r²SCAN_gap_without_the_coupling_eV": 1.31, "r²SCAN_gap_with_the_coupling_eV": 1.16, "valence_top_at": "Γ", "conduction_bottom_at": "Γ", "valence_spin_splitting_meV": 0, "valence_spin_splitting_coefficient_α_eV_Å": 0, "conduction_spin_splitting_meV": 0, "conduction_spin_splitting_coefficient_α_eV_Å": 0}, "measured": ["Measured on CdTe (phase not stated): band gap 1.44 eV (300 K, direct; zincblende and wurtzite not distinguished).", "Measured on CdTe (F-43m): band gap 1.56 eV (bulk).", "Measured on CdTe (phase not stated): band gap 1.5 eV (bulk crystal)."], "ground_state": {"method": "r²SCAN+rVV10", "program": "dft", "energy_above_hull_meV_per_atom": 138, "magnetic_order": "none"}, "notes_on_the_results": {"notes": ["Without the coupling, the valence edge at Γ has three levels within 433 meV. With it, the second pair of levels there lies 358 meV lower than the first, and the third 691 meV lower. The closest fit to one threefold level has a split-off energy of 412 meV. That doesn't count as a value, since levels so far apart may be unrelated, and fit by chance.", "Without the coupling, the conduction edge isn't a threefold level that lies clear of the other bands, so it gets no split-off energy.", "The remaining notes are on the crystal's structure and ground state.", "The crystal lies 138 meV per atom above another structure of this formula, a measured one (COD 9008840) in space group F-43m."]}, "run_times": {"this_property": ["r²SCAN single point, 2 runs (8 atoms): 7 s (45 k-points) and 12 s (160 k-points) on 4 vCPUs (AMD EPYC).", "r²SCAN single point with band energies, 2 runs (8 atoms, 45 k-points): 6 s (bands at 3 k-points) and 13 s (bands at 36 k-points) on 4 vCPUs (AMD EPYC).", "r²SCAN+SOC single point with band energies (8 atoms, 45 k-points, with a search for the band edges over many further k-points): 12 s on 16 vCPUs (AMD EPYC).", "Together these used 5.7 vCPU-minutes."]}}